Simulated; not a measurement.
{"formula": "NaBa4Al2B8O18Cl3", "space_group": "P4_2nm", "property": "relaxed structure and formation energy", "method": {"name": "r²SCAN", "program": "dft", "known_error": "On oxides and halides in our tests, it missed measured formation enthalpies by 0.07 eV per atom and volumes by 1% on average. Its competing phases and elements may have used any of our builds. Put on one zero, their energies agreed within 0.13 meV per atom in nine of ten, but about one magnetic run in fifty ended in another state."}, "notes": ["A learned potential took the relaxation's first steps, and DFT finished it. No distortion of lower symmetry was looked for, except any that an order of spins or orbitals brings, so the crystal may be unstable against one.", "The hull is built from a list of measured and predicted phases of these elements, in the same method. Most of those were relaxed by a learned potential and then loosely by DFT, which in a few left the potential's cell as it was.", "A label such as B1 counts that element's sites, in the structure's order.", "Our list of phases has no other structure of this formula, so none was compared.", "The gap in r²SCAN is typically 20 to 30% too narrow, by our tests."], "structure": {"cell": {"a": 12.113, "c": 6.845}, "sites": [["Na", "2a", 0, 0, 0.0013], ["Ba", "8d", 0.0196, 0.2787, 0.3283], ["Al", "4c", 0.2053, 0.2053, 0.8214], ["B", "4c", 0.2701, 0.2701, 0.1941], ["B", "4c", 0.3189, 0.3189, 0.5262], ["B", "8d", 0.0312, 0.768, 0.7897], ["O", "4c", 0.2008, 0.2008, 0.0779], ["O", "4c", 0.2497, 0.2497, 0.4027], ["O", "4c", 0.3013, 0.3013, 0.7303], ["O", "8d", 0.0598, 0.801, 0.9764], ["O", "8d", 0.0749, 0.2406, 0.731], ["O", "8d", 0.1116, 0.7463, 0.6534], ["Cl", "2a", 0, 0, 0.3895], ["Cl", "4b", 0, 0.5, 0.06]], "relaxed_in": "r²SCAN", "before_relaxation": {"source": "a measured one from the Crystallography Open Database", "space_group": "P4_2nm", "cell": {"a": 12.048, "c": 6.816}, "sites": [["Na", "2a", 0, 0, 0], ["Ba", "8d", 0.0171, 0.2768, 0.3285], ["Al", "4c", 0.2021, 0.2021, 0.8203], ["B", "4c", 0.2665, 0.2665, 0.19], ["B", "4c", 0.3146, 0.3146, 0.527], ["B", "8d", 0.0326, 0.767, 0.7881], ["O", "4c", 0.1972, 0.1972, 0.0779], ["O", "4c", 0.245, 0.245, 0.4028], ["O", "4c", 0.2998, 0.2998, 0.7312], ["O", "8d", 0.0627, 0.798, 0.9761], ["O", "8d", 0.0724, 0.24, 0.732], ["O", "8d", 0.1158, 0.7425, 0.6521], ["Cl", "2a", 0, 0, 0.3894], ["Cl", "4b", 0, 0.5, 0.0558]]}}, "values": {"formation_energy_eV_per_atom": -2.917, "energy_above_hull_meV_per_atom": 0, "cohesive_energy_eV_per_atom": 6.28, "band_gap_eV": 5.29, "gap_is_direct": true, "least_direct_gap_eV": 5.29, "density_g_per_cm3": 3.66, "volume_Å3_per_atom": 13.95, "magnetic_order": "none", "dimensions_of_bonding": 3, "is_polar": true, "nearest_neighbours_Å": {"B–O": 1.35, "Al–O": 1.75, "Na–O": 2.52, "Na–Cl": 2.66, "Ba–O": 2.75, "Ba–Cl": 3.12}, "neighbours": {"Na": "4 O at 2.52 Å and 1 Cl at 2.66 Å", "Ba": "7 O at 2.75 to 3.28 Å and 3 Cl (1 at 3.12, 1 at 3.26 and 1 at 3.41 Å) [1 more O at 3.87 Å]", "Al": "4 O (2 at 1.75 and 2 at 1.76 Å) [AlO₄ tetrahedron]", "B1 and B2": "4 O at 1.43 to 1.52 Å", "B3": "3 O (1 at 1.35, 1 at 1.37 and 1 at 1.38 Å)", "O1 and O3": "1 B at 1.43 Å, 1 Al at 1.76 Å (B–O–Al 121 to 123°) and 2 Ba at 2.90 to 2.94 Å", "O2": "2 B at 1.46 and 1.47 Å (112° apart) and 2 Ba at 2.85 Å", "O4": "2 B at 1.38 and 1.52 Å (119° apart), 1 Na at 2.52 Å and 1 Ba at 2.77 Å", "O5": "1 B at 1.35 Å, 1 Al at 1.75 Å (B–O–Al 137°) and 1 Ba at 2.87 Å", "O6": "2 B at 1.37 and 1.49 Å (121° apart) and 2 Ba at 2.75 and 3.28 Å", "Cl1": "1 Na at 2.66 Å and 4 Ba at 3.41 Å", "Cl2": "4 Ba (2 at 3.12 and 2 at 3.26 Å)"}, "shortest_distances_of_other_pairs_Å": {"Ba–B": 3.17, "Na–Al": 3.73, "Ba–Al": 3.81}, "lowest_mixture_of_other_formulas": [{"formula": "Ba2B5O9Cl", "space_group": "Pnn2", "share_of_atoms": 0.726, "formation_energy_eV_per_atom": -2.865, "structure_is_from": "the Materials Project"}, {"formula": "Ba7Al64O103", "space_group": "P-62m", "share_of_atoms": 0.151, "formation_energy_eV_per_atom": -3.324, "structure_is_from": "the Materials Project"}, {"formula": "Ba2(BO3)Cl", "space_group": "P-3m1", "share_of_atoms": 0.062, "formation_energy_eV_per_atom": -3.046, "structure_is_by_analogy": true}, {"formula": "NaCl", "space_group": "Fm-3m", "share_of_atoms": 0.056, "formation_energy_eV_per_atom": -2.098, "structure_is_from": "the Materials Project"}, {"formula": "BaCl2", "space_group": "Fm-3m", "share_of_atoms": 0.006, "formation_energy_eV_per_atom": -2.951, "structure_is_from": "the Materials Project"}], "energy_above_that_mixture_meV_per_atom": -14}, "measured": ["Measured at an unlisted temperature: a = 12.048 Å and c = 6.816 Å (Zhang et al., Inorganic Chemistry, 2012; COD 4329477). The relaxed volume is 1.5% larger. In the measured cell, the relaxed fractional coordinates put every atom within 0.08 Å of its measured place.", "Measured: volume 13.74 Å³/atom (293 K, diffraction)."], "notes_on_the_results": {"notes": ["Through its 4 O and 1 Cl, Na shares edges with 4 Ba and 2 B, and corners with 4 B. Through its 7 O and 3 Cl, Ba shares faces with 1 Ba and 1 B, edges with 1 Na, 4 Ba and 2 B, and corners with 3 Ba, 3 Al and 4 B. Through its 4 O, Al shares corners with 6 Ba and 4 B. Through its 4 O, B1 shares faces with 2 Ba, and corners with 2 Ba, 1 Al and 3 B (B–O–B 112 to 121°). Through its 4 O, B2 shares edges with 1 Na and 2 Ba, and corners with 2 Ba, 1 Al and 3 B (B–O–B 112 to 119°). Through its 3 O, B3 shares an edge with 1 Ba, and corners with 1 Na, 2 Ba, 1 Al and 2 B (B–O–B 119 to 121°).", "The formation energy is relative to bcc Na, bcc Ba, fcc Al, α-rhombohedral B, O₂ molecules and Cl₂ molecules.", "The BaCl₂ in the mixture lies 4 meV per atom below its usual form, which is in space group Pnma (COD 1528836).", "The relaxed crystal is itself among the listed phases, one from the Materials Project, and the Materials Project or the COD lists a sample in its space group.", "No moments survive from a start with parallel spins.", "The band gap is direct, at Γ."]}, "run_times": {"relaxation_and_ground_state": ["The learned potential PET-MAD, first guess at the structure, which DFT may not use (72 atoms): 21 s on 4 vCPUs (AMD EPYC).", "r²SCAN single point, 2 runs (72 atoms): 29 s (12 k-points, spin-polarised) and 34 s (54 k-points) on 16 vCPUs (AMD EPYC).", "r²SCAN relaxation (72 atoms, 12 k-points, 5 steps): 23 s on 16 vCPUs (AMD EPYC).", "r²SCAN single point with band energies, 2 runs (72 atoms, 12 k-points): 20 s (bands at 3 k-points) and 52 s (bands at 30 k-points) on 16 vCPUs (AMD EPYC).", "Together these used 44 vCPU-minutes."]}}